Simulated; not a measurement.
{"formula": "Ho2Ni2In", "space_group": "P4/mbm", "property": "orbital make-up of the electronic states", "method": {"name": "r²SCAN, with Löwdin's projections of the states", "program": "our DFT code", "known_error": "In our tests on 61 crystals, our DFT code and VASP agreed within 0.05 eV on a centre and 1 point on a share nine times in ten, but another choice of orbitals often changes a share by 10 to 60% of itself, and typically moves a centre by 0.1 eV, or by 0.3 for an early metal's d and 0.7 for a metal's p."}, "notes": ["Our DFT code projects the states on free atoms' orbitals, made orthogonal by Löwdin's method, and our own script averages over energy, so counts and shares are approximate.", "A shell's centre is the mean energy of the middle 80% of its filled states, over all its element's atoms, and its marks are the means around their 10% and 90% points. Its count includes its share of the bonds, so a formally empty shell has one too.", "Energies are from the Fermi level, and states are counted down to −12 eV, or −17 for Ho 5d, In 5s and In 5p. A shell may have gaps between its marks, so its centre is a mean and needn't be a level. Weight in a distant band can pull a mark far out, and the centre too.", "Densities of states are of both spins, and are converged to about 5%, except beside narrow peaks and in dips. Those at the Fermi level are averaged over about 0.1 eV, so beside a steep edge they take in its tail.", "The rest of the states lies in shells that aren't named, such as most elements' outer s, or in no orbital, as between the atoms. Most metals' empty p shells aren't projected on, so their neighbours' counts and shares take in part of that weight.", "The d shell of Ho is wide enough to take in part of the neighbours' states, so its weight in the filled states and at the Fermi level can be too high.", "These states are calculated without spin–orbit coupling, which would split In 5p.", "The remaining notes are on the crystal's structure and ground state.", "A real form can lie above another if it is made at high pressure or temperature. DFT can also misrank two forms, as r²SCAN puts rutile above anatase, and hcp Co above bcc.", "Ho is calculated as trivalent, with its 4f electrons held in the core, so their moment and levels are left out. Its PAW file is pslibrary's, regenerated with an added f projector that was set by agreement with VASP."], "values": {"filled_shells": {"Ho 5d": {"electrons_per_atom": 2.2, "centre_eV": -2.27, "lower_mark_eV": -4.8, "upper_mark_eV": -0.4}, "Ni 3d": {"electrons_per_atom": 8.9, "centre_eV": -1.77, "lower_mark_eV": -2.6, "upper_mark_eV": -0.9}, "In 5s": {"electrons_per_atom": 1.1, "centre_eV": -6.02, "lower_mark_eV": -7.4, "upper_mark_eV": -2.7}, "In 5p": {"electrons_per_atom": 2.4, "centre_eV": -2.41, "lower_mark_eV": -4.9, "upper_mark_eV": -0.4}}, "states_at_the_fermi_level_per_eV_per_atom": 0.57, "mean_states_per_eV_per_atom_in_ranges_from_the_fermi_level": {"−1.5 to 0 eV": 1.24, "−0.3 to 0 eV": 0.66, "0 to 0.3 eV": 0.63, "0 to 1.5 eV": 0.56}, "shares_at_the_fermi_level_percent": {"Ho 5d": 37, "Ni 3d": 28, "In 5p": 21, "In 5s": 1, "the rest": 13}, "states_at_the_fermi_level_per_eV_per_atom_of_its_element": {"Ho 5d": 0.53, "Ni 3d": 0.41, "In 5s": 0.031, "In 5p": 0.59}}, "structure": {"cell": {"a": 7.324, "c": 3.596}, "sites": [["Ho", "4g", 0.1757, 0.6757, 0], ["Ni", "4h", 0.3811, 0.8811, 0.5], ["In", "2b", 0, 0, 0.5]], "relaxed_in": "r²SCAN", "starting_structure": "a calculated one from the Materials Project"}, "ground_state": {"method": "r²SCAN", "program": "our DFT code", "energy_above_hull_meV_per_atom": 29, "magnetic_order_without_4f_moments": "none"}, "notes_on_the_results": {"notes": ["Within 1.5 eV of the Fermi level the density of states, per eV and atom and averaged over about 0.1 eV, is highest (2.73) at −1.35 eV. It stays above half of that from −2.78 to −0.98 eV, which reaches beyond those 1.5 eV. Within 1.5 eV of the Fermi level it is lowest (0.37) at the upper end of that range.", "The remaining notes are on the crystal's structure and ground state.", "The crystal lies 29 meV per atom above another structure of this formula, one from the Materials Project in space group Cmmm."]}, "run_times": {"this_property": ["Our DFT code, r²SCAN single point with density of states (10 atoms, 250 k-points, 1,458-point k-mesh for the density of states): 18 s on 16 vCPUs (AMD EPYC)."]}}